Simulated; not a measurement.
{"formula": "PbTiTeO6", "space_group": "P-31c", "property": "spin–orbit splittings at the band edges", "method": {"name": "r²SCAN with spin–orbit coupling", "program": "dft", "known_error": "In our tests on 11 semiconductors with no atom heavier than tellurium, r²SCAN's split-off energies were typically 5% under the measured ones (in Carrier and Wei, arXiv:cond-mat/0403409), while its gaps are usually too narrow, and its spin splittings have had only one test against measurement (Sakano et al., arXiv:1205.3005)."}, "notes": ["The bands, and so the gap, were made self-consistent with spin–orbit coupling, with no atom moved.", "The crystal has an inversion, which with time reversal keeps every level twofold, so no band's spins are split.", "The remaining notes are on the crystal's structure and ground state.", "The gap in r²SCAN is typically 20 to 30% too narrow, by our tests."], "structure": {"cell": {"a": 5.22, "c": 10.741}, "sites": [["Pb", "2b", 0, 0, 0], ["Ti", "2c", "1/3", "2/3", 0.25], ["Te", "2d", "2/3", "1/3", 0.25], ["O", "12i", 0.0056, 0.3872, 0.6494]], "relaxed_in": "r²SCAN", "starting_structure": "a calculated one from the Alexandria database"}, "values": {"r²SCAN_gap_without_the_coupling_eV": 1.73, "r²SCAN_gap_with_the_coupling_eV": 1.7, "valence_top_at": "Γ", "conduction_bottom_at": "Γ", "valence_spin_splitting_meV": 0, "valence_spin_splitting_coefficient_α_eV_Å": 0, "conduction_spin_splitting_meV": 0, "conduction_spin_splitting_coefficient_α_eV_Å": 0}, "ground_state": {"method": "r²SCAN", "program": "dft", "energy_above_hull_meV_per_atom": 0, "magnetic_order": "none"}, "notes_on_the_results": {"notes": ["Without the coupling, neither edge is a threefold level that lies clear of the other bands, so no split-off energy is given."]}, "run_times": {"this_property": ["r²SCAN+SOC single point with band energies (18 atoms, 48 k-points, with a search for the band edges over many further k-points): 12 s on 16 vCPUs (AMD EPYC)."]}}